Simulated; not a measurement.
{"formula": "KAuI2", "space_group": "R-3m", "property": "relaxed structure and formation energy", "method": {"name": "r²SCAN+rVV10", "program": "our DFT code"}, "notes": ["The values with spin–orbit coupling rest on a further run, with no atom moved. All the others leave it out. In our tests on six compounds, our DFT code and VASP differed by 0.01 eV per atom on average in the coupling's effect on the formation energy.", "The hull is built from a list of measured and predicted phases of these elements, in the same method. Most of those were relaxed by a learned potential and then loosely by DFT, which in a few left the potential's cell as it was.", "In our tests the cohesive energies of 22 transition metals missed by 0.4 eV per atom on average, and a compound carries its elements' errors in proportion.", "The formation energy is relative to bcc K, fcc Au and solid I₂.", "Our list of phases has no other structure of this formula, so none was compared.", "In our tests on compounds of Rh, Ir, Pd, Pt or Au with oxygen or a halogen, the gap in r²SCAN+rVV10 was typically 30 to 50% narrower than HSE06's, which may itself be too wide.", "With spin–orbit coupling a gap in r²SCAN+rVV10 is usually too narrow, so it needn't be nearer the real one than the gap without."], "structure": {"cell": {"a": 5.335, "c": 25.043}, "sites": [["K", "3a", 0, 0, 0], ["Au", "3b", 0, 0, 0.5], ["I", "6c", 0, 0, 0.3982]], "relaxed_in": "r²SCAN+rVV10", "before_relaxation": {"source": "a calculated one from the Alexandria database", "space_group": "R-3m", "cell": {"a": 5.67, "c": 24.488}, "sites": [["K", "3a", 0, 0, 0], ["Au", "3b", 0, 0, 0.5], ["I", "6c", 0, 0, 0.3948]]}}, "values": {"formation_energy_eV_per_atom": -0.721, "energy_above_hull_meV_per_atom": 158, "cohesive_energy_eV_per_atom": 2.63, "band_gap_eV": 3.3, "gap_is_direct": false, "least_direct_gap_eV": 3.69, "density_g_per_cm3": 3.95, "volume_Å3_per_atom": 51.44, "magnetic_order": "none", "formation_energy_with_spin_orbit_eV_per_atom": -0.689, "band_gap_with_spin_orbit_eV": 2.93, "least_direct_gap_with_spin_orbit_eV": 3.33, "dimensions_of_bonding": 3, "is_polar": false, "nearest_neighbours_Å": {"Au–I": 2.55, "K–I": 3.48}, "neighbours": {"K": "6 I at 3.48 Å [KI₆ octahedron, angles 80 to 100°]", "Au": "2 I at 2.55 Å (180° apart)", "I": "1 Au at 2.55 Å and 3 K at 3.48 Å"}, "lowest_mixture_of_other_formulas": [{"formula": "KAuI3", "space_group": "P2_1/c", "share_of_atoms": 0.625, "formation_energy_eV_per_atom": -0.728, "structure_is_from": "the Materials Project"}, {"formula": "KI", "space_group": "Fm-3m", "share_of_atoms": 0.25, "formation_energy_eV_per_atom": -1.693, "structure_is_from": "the Materials Project"}, {"formula": "Au", "share_of_atoms": 0.125}], "energy_above_that_mixture_meV_per_atom": 158}, "notes_on_the_results": {"notes": ["DFT reaches this structure both by itself and after a learned potential has taken the relaxation's first steps. No distortion of lower symmetry was looked for, except any that an order of spins or orbitals brings, so the crystal may be unstable against one.", "No moments survive from a start with parallel spins.", "The band gap is indirect, from the zone-boundary point k = (0, 0, 1.5) to Γ. The least direct gap lies at Γ. Here k is in the reciprocal axes of the conventional cell."], "on_the_method": {"known_error": "On compounds with a large volume per atom in our tests, it missed measured formation enthalpies by 0.06 eV per atom and volumes by 1.7% on average. Its competing phases and elements may have used any of our builds. Put on one zero, their energies agreed within 0.13 meV per atom in nine of ten, but about one magnetic run in fifty ended in another state."}}, "run_times": {"relaxation_and_ground_state": ["The learned potential PET-MAD, first guess at the structure, which DFT may not use (4 atoms): 17 s on 4 vCPUs (AMD EPYC).", "Our DFT code, r²SCAN+rVV10 single point, 3 runs (4 atoms): from 5 s (32 k-points) to 9 s (49 k-points, spin-polarised) on 4 vCPUs (Intel Xeon), summing to 23 s.", "Our DFT code, r²SCAN+rVV10 relaxation, 3 runs (4 atoms): from 9 s (196 k-points, 2 steps) to 11 s (36 k-points, 4 steps) on 4 vCPUs (Intel Xeon), summing to 30 s.", "Our DFT code, r²SCAN+rVV10 single point with band energies, 2 runs (4 atoms, 49 k-points): 5 s (bands at 6 k-points) and 10 s (bands at 35 k-points) on 4 vCPUs (Intel Xeon).", "Our DFT code, r²SCAN+rVV10+SOC single point with band energies (4 atoms, 32 k-points, bands at 10 k-points): 11 s on 4 vCPUs (Intel Xeon).", "Our DFT code, r²SCAN+rVV10+SOC single point with band energies (4 atoms, 32 k-points, with a search for the band edges over many further k-points): 5 s on 16 vCPUs (Intel Xeon).", "Together these used 7.7 vCPU-minutes."]}}